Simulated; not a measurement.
{"formula": "MgZrO3", "space_group": "R3c", "property": "quasiparticle band gap", "method": {"name": "G₀W₀ from r²SCAN, without phonons or spin–orbit coupling, but for the values that name the coupling", "program": "dft", "known_error": "In our tests on 47 oxides of early transition metals, G₀W₀ from r²SCAN was nearly always too wide: by 0.3 eV on average against ten band gaps, and by 1.2 against 37 edges of absorption. With Ti, V or Cr that is probably partly because our basis is incomplete."}, "notes": ["For the gap with spin–orbit coupling, each band edge is moved as the coupling moves it in r²SCAN.", "Excitons absorb light below this gap: by some tens of meV in a covalent semiconductor, by up to several tenths of an eV in an oxide, and by 1 to 4 eV where molecular ions or separate groups, such as NO₂⁻ or VO₄³⁻, hold them.", "The DFT code gives the quasiparticle levels, and our own scripts extrapolate them in plane waves and k-points and interpolate them onto a denser mesh of k-points.", "Coordinates of k are in the reciprocal axes of the conventional cell."], "caution": "Some of these results are doubtful; see the notes after them.", "values": {"band_gap_eV": 7.22, "gap_type": "indirect, but nearly direct", "valence_top_at": "near k = (0, 0.04, 0.48)", "conduction_bottom_at": "near k = (0.32, 0.3, 0.02)", "least_direct_gap_eV": 7.23, "least_direct_gap_at": "near k = (0.32, 0.29, 0.02)", "numerical_error_eV": 0.07, "quasiparticle_weight_at_valence_top": 0.78, "quasiparticle_weight_at_conduction_bottom": 0.81, "gap_between_the_same_states_in_r²SCAN_eV": 5.33, "gap_between_the_same_states_with_bare_exchange_eV": 16.1, "band_gap_with_spin_orbit_eV": 7.2, "gap_type_with_spin_orbit": "direct, or nearly so", "valence_top_with_spin_orbit_at": "near k = (0.32, 0.3, 0.02)", "least_direct_gap_with_spin_orbit_eV": 7.2}, "structure": {"cell": {"a": 5.288, "c": 14.237}, "sites": [["Mg", "6a", 0, 0, 0], ["Zr", "6a", 0, 0, 0.2119], ["O", "18b", 0.0326, 0.3642, 0.2724]], "relaxed_in": "r²SCAN", "starting_structure": "a calculated one from the Alexandria database"}, "ground_state": {"method": "r²SCAN", "program": "dft", "energy_above_hull_meV_per_atom": 48, "band_gap_eV": 5.31, "magnetic_order": "none"}, "notes_on_the_results": {"notes": ["Other k-points, in another valley or along a flat band, lie so near an edge in energy that whether the gap is direct is too close to tell. Taken at face value, the valence band is 0.01 eV lower at a point near k = (0.29, 0.29, 0) than at a point near k = (0, 0.04, 0.48), and the conduction band is 0.04 eV higher at a point near k = (0.04, 0.46, 0.05) than at a point near k = (0.32, 0.3, 0.02).", "In r²SCAN the valence-band top is at a point near k = (0.32, 0.29, 0.02), where G₀W₀'s band is too near its own top to tell which is higher.", "On 64 k-points, with the screening and the empty bands cut off at 100 eV, G₀W₀'s gap is an unconverged 6.90 eV. Extrapolating the mesh, from 27 and 64 points, changes that by 0.00 eV. Extrapolating the basis, by runs with harder PAW files and cutoffs of up to 400 eV on a coarser mesh, and by a remainder that is fitted to higher cutoffs in small cells, changes it by +0.31 eV. An edge lies between the mesh's points, where the correction is interpolated. The numerical error is about ±0.07 eV, mostly from the basis.", "The remaining notes are on the crystal's structure and ground state.", "Learned potentials relaxed some other structures of this formula and put them higher, and DFT didn't calculate them, so one may still be lower."]}, "run_times": {"this_property": ["G₀W₀@r²SCAN quasiparticle energies with their ground state, 5 runs (10 atoms): from 6 s (4 k-points, 301 bands, 100 eV screening cutoff) to 47 s (4×4×4 k-mesh, 301 bands, 100 eV screening cutoff) on 4 vCPUs (AMD EPYC), summing to 1.7 min.", "G₀W₀@r²SCAN quasiparticle energies with their ground state (10 atoms, 4 k-points, 2,128 bands, 400 eV screening cutoff): 18 s on 16 vCPUs (AMD EPYC).", "r²SCAN single point with band energies, 2 runs (10 atoms, 108 k-points): 7 s (bands at 4 k-points) and 8 s (bands at 12 k-points) on 4 vCPUs (AMD EPYC).", "r²SCAN+SOC single point with band energies (10 atoms, 108 k-points, with a search for the band edges over many further k-points): 3 s on one H100 GPU.", "Together these used 12 vCPU-minutes and 3 s of an H100."]}}